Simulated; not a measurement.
{"material": "WIr on CdSe(10-10)", "family": "metallic compounds on III–V and II–VI semiconductors", "design": {"semiconductor": "CdSe", "face": "(10-10)", "contact": "WIr"}, "name": "WIr on CdSe(10-10)", "semiconductor": "CdSe", "semiconductor_face": "(10-10)", "contact": "WIr", "contact_structure": "relaxed from COD 1523681", "contact_space_group": "Pmma", "spin": "none, so any magnetic order is left out", "terminating_element": null, "segregated_element": null, "method": "Periodic cells of alternating semiconductor and contact, each with two interfaces and its own orientation of the contact, which takes the strain. The learned potential PET-MAD chose each cell's endings and arrangement. Our DFT code then relaxed all but the semiconductor's middle in r²SCAN (PAW, 480 eV). A barrier joins r²SCAN's Fermi level to the bulk's HSE06 band edges through the electrostatic potential in that middle, with spin–orbit coupling in the valence edge. It and the interface energy are means of the cell's two interfaces. The interface energy is against the bulk semiconductor and the strained contact, whose strain energy is the learned potential's, at the chemical potentials given, which are in the middle of any range that is left free, and against the pure element for any added atoms. That with no reservoir has each cell at the potentials that favour it least, of those that the two crystals allow. A relaxation has settled once its forces are under 0.12 eV/Å and the next step promises under 0.03 eV, or once they are under 0.35 eV/Å and two steps have gained under 0.03 eV.", "check_against_measurements": {"summary": "This method failed its comparison with measurements on such contacts. Against 47 published barriers of cleanly laid contacts on III–V crystals, nearly all pure metals and two on an antimony-covered face, it was 0.30 eV off (root mean square), and 0.19 eV too low on average. The difference between two contacts on one crystal was 0.22 eV off, which is worse than the 0.17 eV of predicting none, though the difference between two semiconductors under one metal did beat that. These compounds, the ordered alloys and interface energies are unchecked. So these values are this method's, and aren't known to be a real contact's.", "properties": {}}, "notes": ["with one cell, the barrier is that of the arrangement found, and another search could give a different one", "every interface is clean and at 0 K; the search lets the outer 3 to 4 Å of each crystal mix, which for a reactive metal can take up most or all of the contact, as that may be only 11 Å thick", "the search is short and can miss the lowest arrangement, and the barriers have no image lowering or band bending", "the k-mesh is shifted to leave out the zone's centre, so states at a band's very edge aren't sampled; a negative barrier means that the Fermi level lies in the band, and its size is rough", "VASP supplied the band edges' small steps from the k-mesh to the true extrema, and the spin–orbit shift", "the comparison with measurements above has no II–VI crystal; in a separate one, electron barriers on ZnS, ZnTe and CdTe were nearly 0.4 eV too low"], "caution": "Some of these results are doubtful; see the notes after them.", "electron_barrier_eV": -0.31, "hole_barrier_eV": 1.73, "hse06_band_gap_eV": 1.41, "interface_energy_J_per_m2": 1.41, "interface_energy_with_no_reservoir_J_per_m2": 1.88, "values_are": "means over the cells", "cells_without_a_result": 0, "barrier_standard_error_eV": 0.14, "barrier_standard_error_is": "from the 0.14 eV by which such a contact's cells usually scatter", "chemical_potentials_against_the_elements_eV": {"Cd": -0.76, "Se": -0.76, "W": -0.3, "Ir": -0.3}, "cells": [{"contact_face": "(100)", "contact_strains_percent": [2.4, -3.5], "area_angstrom2": 92.4, "formula": "Cd35Ir49Se42W49", "electron_barrier_eV": -0.31, "hole_barrier_eV": 1.73, "interface_energy_J_per_m2": 1.41, "depth_of_the_deepest_atom_whose_bonding_differs_from_the_bulks_angstrom": 4.2, "k_mesh": [4, 2, 1], "largest_force_eV_per_angstrom": 0.115, "relaxation_settled": true, "thickest_mixed_layer_angstrom": 0.0, "contact_atoms": 98, "contact_atoms_over_3.6_angstrom_from_the_semiconductors": 70, "structure_from_the_learned_potential": {"lattice_angstrom": [[0.0, 7.089, 0.0], [-13.038, 0.0, 0.0], [-4.062, -1.892, 39.174]], "species": ["Ir", "Ir", "Ir", "Ir", "W", "Ir", "W", "W", "Ir", "W", "Ir", "W", "W", "W", "W", "W", "Ir", "Ir", "Ir", "Ir", "Ir", "W", "Ir", "W", "W", "W", "W", "Ir", "Se", "Se", "Se", "Se", "Se", "Se", "Cd", "Cd", "Cd", "Cd", "Se", "Se", "Cd", "Cd", "Se", "Cd", "Se", "Cd", "Se", "Cd", "Se", "Cd", "Se", "Cd", "Se", "Cd", "Se", "Cd", "Se", "Cd", "Se", "Cd", "Se", "Cd", "Se", "Cd", "Se", "Cd", "Se", "Cd", "Se", "Cd", "Se", "Cd", "Se", "Cd", "Se", "Cd", "Se", "Cd", "Se", "Cd", "Se", "Cd", "Se", "Cd", "Se", "Cd", "Se", "Cd", "Se", "Cd", "Se", "Cd", "Cd", "Se", "Se", "Se", "Cd", "Cd", "Cd", "Se", "Se", "Se", "Se", "Se", "Se", "W", "W", "W", "W", "Ir", "W", "Ir", "Ir", "Ir", "W", "W", "Ir", "Ir", "Ir", "W", "Ir", "W", "W", "W", "Ir", "W", "Ir", "Ir", "W", "Ir", "W", "Ir", "Ir", "Ir", "Ir", "Ir", "Ir", "Ir", "Ir", "Ir", "W", "W", "W", "W", "W", "W", "W", "W", "W", "W", "W", "W", "W", "W", "Ir", "Ir", "Ir", "Ir", "Ir", "Ir", "Ir", "Ir", "Ir", "Ir", "Ir", "Ir", "Ir", "Ir", "W", "W", "W", "W", "W", "W", "W"], "cartesian_positions_angstrom": [[-12.294, 6.571, -15.065], [-1.124, 1.505, -15.061], [-2.974, 3.566, -15.052], [-10.405, 4.523, -15.058], [-0.193, 4.055, -15.068], [-8.594, 2.502, -15.037], [-11.352, 2.033, -15.065], [-7.624, 5.065, -15.033], [-4.816, 5.584, -14.995], [-9.495, 0.004, -15.029], [-6.711, 0.488, -14.997], [-3.914, 1.016, -15.018], [-5.777, 3.056, -15.013], [-2.043, 6.101, -14.964], [-11.912, 5.054, -12.962], [-2.575, 2.038, -12.949], [-12.818, 2.503, -12.93], [-11.012, 0.495, -12.908], [-7.255, 3.57, -12.891], [-9.126, 5.562, -12.886], [-5.376, 1.542, -12.847], [-4.456, 4.034, -12.842], [-1.616, 4.539, -12.823], [-8.174, 1.006, -12.797], [-0.72, -0.007, -12.795], [-6.36, 6.084, -12.766], [-10.071, 3.012, -12.734], [-3.489, 6.635, -12.692], [-0.207, 5.362, -10.871], [-4.786, 5.676, -10.823], [-11.54, 1.783, -10.825], [-7.973, 6.496, -10.808], [-8.41, 2.637, -10.819], [-2.233, 0.704, -10.798], [-10.397, 4.796, -10.461], [-2.616, 3.572, -10.445], [-5.626, 2.763, -10.403], [-10.926, 0.308, -8.301], [-6.438, 4.137, -8.192], [-2.232, 4.304, -8.012], [-2.221, 6.947, -8.067], [-6.628, 6.779, -8.178], [-10.786, 4.676, -7.935], [-8.627, 3.505, -6.858], [-8.697, 0.852, -6.97], [-4.383, 3.39, -6.753], [-4.454, 0.743, -7.003], [-12.978, 3.574, -6.898], [-13.111, 0.913, -6.947], [-4.346, 7.088, -4.391], [-4.346, 4.424, -4.391], [-13.038, 7.088, -4.391], [-13.038, 4.424, -4.391], [-8.692, 7.088, -4.391], [-8.692, 4.424, -4.391], [-6.519, 3.544, -3.136], [-6.519, 0.879, -3.136], [-2.173, 3.544, -3.136], [-2.173, 0.879, -3.136], [-10.865, 3.544, -3.136], [-10.865, 0.879, -3.136], [-2.173, 7.088, -0.627], [-2.173, 4.424, -0.627], [-10.865, 7.088, -0.627], [-10.865, 4.424, -0.627], [-6.519, 7.088, -0.627], [-6.519, 4.424, -0.627], [-4.346, 3.544, 0.627], [-4.346, 0.879, 0.627], [-13.038, 3.544, 0.627], [-13.038, 0.879, 0.627], [-8.692, 3.544, 0.627], [-8.692, 0.879, 0.627], [-13.038, 7.088, 3.136], [-13.038, 4.424, 3.136], [-8.692, 7.088, 3.136], [-8.692, 4.424, 3.136], [-4.346, 7.088, 3.136], [-4.346, 4.424, 3.136], [-2.173, 3.544, 4.391], [-2.173, 0.879, 4.391], [-10.865, 3.544, 4.391], [-10.865, 0.879, 4.391], [-6.519, 3.544, 4.391], [-6.519, 0.879, 4.391], [-10.778, 7.131, 6.865], [-10.827, 4.445, 6.922], [-6.683, 7.03, 6.827], [-6.42, 4.37, 6.966], [-2.23, 7.05, 6.89], [-2.221, 4.381, 6.965], [-8.634, 3.222, 7.686], [-13.021, 3.504, 7.969], [-4.47, 0.753, 8.085], [-13.014, 0.872, 8.097], [-8.71, 0.737, 8.246], [-4.34, 3.396, 8.39], [-4.899, 6.915, 10.475], [-12.602, 0.613, 10.617], [-3.547, 4.54, 10.733], [-12.236, 4.767, 10.951], [-10.034, 2.47, 10.983], [-6.806, 2.012, 10.991], [-2.468, 1.458, 11.018], [-7.995, 5.97, 11.032], [-6.65, 0.15, 12.803], [-10.426, 4.184, 12.891], [-2.924, 3.2, 12.908], [-8.5, 2.185, 12.927], [-11.327, 1.612, 12.94], [-4.767, 5.182, 13.014], [-0.161, 3.679, 12.993], [-3.832, 0.651, 13.005], [-9.423, 6.681, 12.984], [-12.255, 6.205, 13.064], [-1.078, 1.142, 13.079], [-7.579, 4.669, 13.048], [-1.957, 5.721, 13.065], [-5.681, 2.711, 13.075], [-11.682, 3.179, 15.111], [-5.189, 6.717, 15.144], [-4.218, 2.18, 15.169], [-7.969, 6.219, 15.158], [-9.838, 1.147, 15.159], [-8.919, 3.646, 15.145], [-0.522, 5.21, 15.179], [-1.459, 2.671, 15.183], [-10.762, 5.691, 15.176], [-2.383, 0.14, 15.2], [-3.332, 4.682, 15.185], [-6.097, 4.193, 15.209], [-7.051, 1.612, 15.174], [-12.602, 0.651, 15.234], [-0.1, 3.703, 17.42], [-1.975, 5.723, 17.422], [-3.847, 0.661, 17.427], [-7.582, 4.711, 17.411], [-5.705, 2.68, 17.412], [-9.425, 6.737, 17.407], [-11.274, 1.689, 17.421], [-2.906, 3.167, 17.448], [-4.768, 5.206, 17.433], [-6.631, 0.121, 17.429], [-10.355, 4.177, 17.429], [-8.491, 2.155, 17.415], [-12.209, 6.209, 17.445], [-1.039, 1.149, 17.442], [-0.522, 5.221, 19.654], [-2.39, 0.154, 19.652], [-4.257, 2.18, 19.662], [-7.98, 6.228, 19.663], [-6.122, 4.203, 19.641], [-9.836, 1.167, 19.659], [-11.694, 3.196, 19.666], [-1.443, 2.667, 19.654], [-3.313, 4.69, 19.659], [-5.181, 6.713, 19.659], [-8.899, 3.676, 19.658], [-7.043, 1.65, 19.656], [-10.753, 5.702, 19.662], [-12.612, 0.641, 19.656], [-0.108, 3.702, 21.889], [-1.973, 5.723, 21.89], [-3.841, 0.656, 21.885], [-7.563, 4.717, 21.906], [-5.708, 2.698, 21.886], [-9.428, 6.74, 21.902], [-11.289, 1.674, 21.909], [-2.893, 3.161, 21.881], [-4.781, 5.182, 21.874], [-6.639, 0.138, 21.887], [-10.346, 4.188, 21.904], [-8.498, 2.165, 21.891], [-12.208, 6.206, 21.889], [-1.037, 1.139, 21.864]]}, "structure_relaxed_in_r2scan": {"lattice_angstrom": [[0.0, 7.089, 0.0], [-13.038, 0.0, 0.0], [-4.075, -1.878, 39.141]], "species": ["Ir", "Ir", "Ir", "Ir", "W", "Ir", "W", "W", "Ir", "W", "Ir", "W", "W", "W", "W", "W", "Ir", "Ir", "Ir", "Ir", "Ir", "W", "Ir", "W", "W", "W", "W", "Ir", "Se", "Se", "Se", "Se", "Se", "Se", "Cd", "Cd", "Cd", "Cd", "Se", "Se", "Cd", "Cd", "Se", "Cd", "Se", "Cd", "Se", "Cd", "Se", "Cd", "Se", "Cd", "Se", "Cd", "Se", "Cd", "Se", "Cd", "Se", "Cd", "Se", "Cd", "Se", "Cd", "Se", "Cd", "Se", "Cd", "Se", "Cd", "Se", "Cd", "Se", "Cd", "Se", "Cd", "Se", "Cd", "Se", "Cd", "Se", "Cd", "Se", "Cd", "Se", "Cd", "Se", "Cd", "Se", "Cd", "Se", "Cd", "Cd", "Se", "Se", "Se", "Cd", "Cd", "Cd", "Se", "Se", "Se", "Se", "Se", "Se", "W", "W", "W", "W", "Ir", "W", "Ir", "Ir", "Ir", "W", "W", "Ir", "Ir", "Ir", "W", "Ir", "W", "W", "W", "Ir", "W", "Ir", "Ir", "W", "Ir", "W", "Ir", "Ir", "Ir", "Ir", "Ir", "Ir", "Ir", "Ir", "Ir", "W", "W", "W", "W", "W", "W", "W", "W", "W", "W", "W", "W", "W", "W", "Ir", "Ir", "Ir", "Ir", "Ir", "Ir", "Ir", "Ir", "Ir", "Ir", "Ir", "Ir", "Ir", "Ir", "W", "W", "W", "W", "W", "W", "W"], "cartesian_positions_angstrom": [[-12.305, 6.56, -15.052], [-1.128, 1.498, -15.05], [-2.988, 3.55, -15.016], [-10.426, 4.51, -15.035], [-0.174, 4.041, -15.054], [-8.601, 2.49, -15.01], [-11.344, 2.004, -15.052], [-7.603, 5.056, -15.049], [-4.831, 5.559, -14.96], [-9.474, -0.009, -15.018], [-6.7, 0.487, -14.961], [-3.909, 0.989, -14.991], [-5.767, 3.035, -15.04], [-2.035, 6.076, -14.952], [-11.917, 5.068, -12.957], [-2.548, 2.013, -12.953], [-12.802, 2.488, -12.914], [-11.006, 0.48, -12.886], [-7.241, 3.561, -12.9], [-9.143, 5.536, -12.886], [-5.354, 1.544, -12.835], [-4.498, 4.007, -12.838], [-1.601, 4.51, -12.821], [-8.165, 0.973, -12.766], [-0.715, -0.025, -12.805], [-6.387, 6.067, -12.743], [-10.049, 2.975, -12.748], [-3.488, 6.63, -12.698], [-0.237, 5.35, -10.858], [-4.785, 5.632, -10.827], [-11.54, 1.761, -10.786], [-8.037, 6.465, -10.788], [-8.362, 2.666, -10.819], [-2.26, 0.696, -10.799], [-10.452, 4.695, -10.441], [-2.645, 3.545, -10.446], [-5.636, 2.68, -10.334], [-10.898, 0.39, -8.358], [-6.446, 4.241, -8.155], [-2.243, 4.325, -7.994], [-2.218, 6.972, -8.104], [-6.6, 6.917, -8.288], [-10.791, 4.754, -7.883], [-8.624, 3.531, -6.898], [-8.693, 0.886, -6.944], [-4.405, 3.403, -6.78], [-4.435, 0.759, -6.964], [-12.978, 3.58, -6.935], [-13.103, 0.919, -6.939], [-4.346, 7.088, -4.391], [-4.346, 4.424, -4.391], [-13.038, 7.088, -4.391], [-13.038, 4.424, -4.391], [-8.692, 7.088, -4.391], [-8.692, 4.424, -4.391], [-6.519, 3.544, -3.136], [-6.519, 0.879, -3.136], [-2.173, 3.544, -3.136], [-2.173, 0.879, -3.136], [-10.865, 3.544, -3.136], [-10.865, 0.879, -3.136], [-2.173, 7.088, -0.627], [-2.173, 4.424, -0.627], [-10.865, 7.088, -0.627], [-10.865, 4.424, -0.627], [-6.519, 7.088, -0.627], [-6.519, 4.424, -0.627], [-4.346, 3.544, 0.627], [-4.346, 0.879, 0.627], [-13.038, 3.544, 0.627], [-13.038, 0.879, 0.627], [-8.692, 3.544, 0.627], [-8.692, 0.879, 0.627], [-13.038, 7.088, 3.136], [-13.038, 4.424, 3.136], [-8.692, 7.088, 3.136], [-8.692, 4.424, 3.136], [-4.346, 7.088, 3.136], [-4.346, 4.424, 3.136], [-2.173, 3.544, 4.391], [-2.173, 0.879, 4.391], [-10.865, 3.544, 4.391], [-10.865, 0.879, 4.391], [-6.519, 3.544, 4.391], [-6.519, 0.879, 4.391], [-10.766, 7.148, 6.897], [-10.798, 4.464, 6.906], [-6.669, 7.024, 6.85], [-6.371, 4.372, 6.959], [-2.206, 7.061, 6.927], [-2.147, 4.399, 6.962], [-8.602, 3.256, 7.707], [-12.961, 3.613, 8.154], [-4.455, 0.805, 8.05], [-13.002, 0.95, 8.069], [-8.686, 0.764, 8.246], [-4.257, 3.445, 8.443], [-4.939, 6.943, 10.457], [-12.649, 0.576, 10.607], [-3.425, 4.649, 10.75], [-12.212, 4.761, 10.893], [-10.079, 2.413, 10.958], [-6.774, 2.05, 11.001], [-2.481, 1.465, 10.994], [-8.018, 5.921, 11.01], [-6.67, 0.154, 12.796], [-10.41, 4.154, 12.901], [-2.942, 3.169, 12.901], [-8.532, 2.187, 12.894], [-11.348, 1.579, 12.921], [-4.764, 5.18, 12.968], [-0.177, 3.691, 12.951], [-3.833, 0.652, 12.994], [-9.436, 6.664, 12.971], [-12.224, 6.18, 13.055], [-1.099, 1.166, 13.071], [-7.575, 4.68, 13.061], [-1.985, 5.717, 13.02], [-5.674, 2.726, 13.078], [-11.694, 3.163, 15.086], [-5.21, 6.715, 15.098], [-4.221, 2.168, 15.195], [-7.979, 6.209, 15.157], [-9.838, 1.145, 15.15], [-8.938, 3.649, 15.127], [-0.524, 5.188, 15.152], [-1.474, 2.671, 15.151], [-10.784, 5.687, 15.149], [-2.396, 0.133, 15.181], [-3.357, 4.68, 15.143], [-6.091, 4.193, 15.226], [-7.078, 1.605, 15.135], [-12.64, 0.632, 15.186], [-0.112, 3.681, 17.393], [-1.985, 5.704, 17.396], [-3.858, 0.634, 17.407], [-7.583, 4.691, 17.4], [-5.717, 2.659, 17.391], [-9.437, 6.717, 17.374], [-11.294, 1.66, 17.389], [-2.924, 3.16, 17.42], [-4.781, 5.194, 17.406], [-6.647, 0.123, 17.4], [-10.373, 4.16, 17.405], [-8.506, 2.139, 17.38], [-12.234, 6.195, 17.416], [-1.055, 1.139, 17.417], [-0.526, 5.207, 19.628], [-2.383, 0.138, 19.641], [-4.254, 2.166, 19.649], [-7.98, 6.216, 19.635], [-6.127, 4.187, 19.64], [-9.842, 1.153, 19.635], [-11.696, 3.175, 19.65], [-1.454, 2.658, 19.633], [-3.328, 4.685, 19.643], [-5.198, 6.706, 19.641], [-8.916, 3.668, 19.642], [-7.06, 1.642, 19.635], [-10.771, 5.696, 19.636], [-12.631, 0.631, 19.643], [-0.12, 3.682, 21.874], [-1.973, 5.706, 21.881], [-3.849, 0.637, 21.868], [-7.572, 4.703, 21.892], [-5.721, 2.673, 21.877], [-9.438, 6.722, 21.874], [-11.298, 1.657, 21.895], [-2.908, 3.152, 21.855], [-4.799, 5.17, 21.853], [-6.655, 0.124, 21.863], [-10.362, 4.186, 21.874], [-8.514, 2.16, 21.877], [-12.23, 6.199, 21.879], [-1.05, 1.133, 21.855]]}}], "notes_on_the_results": {"notes": ["in cell 1 the two interfaces together are rich in the semiconductor's anions, as the search could choose among a face's endings and add atoms; a real contact with fewer to draw on could have another barrier", "at electron barriers under 0.16 eV the Fermi level is inside r²SCAN's own conduction band, whose electrons may hold the barrier up", "the search could add or remove atoms at the chemical potentials given, as if from a reservoir, and the interface energy includes what that gained; had the two crystals been their only source, with pure elements left over, the same cells would give 1.88 J/m², or less if those elements reacted in turn", "the calculated gap is 0.2 to 0.4 eV narrower than the measured one"]}, "run_times": ["structure search with the learned potential PET-MAD (175 atoms): 1,185 s on 16 vCPUs (AMD EPYC).", "r²SCAN relaxation in our DFT code (175 atoms): 1,061 s on 16 vCPUs (Intel Xeon).", "r²SCAN single point in our DFT code (175 atoms): 310 s on 60 vCPUs (AMD EPYC)."]}